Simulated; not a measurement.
{"material": "amorphous Ge₃₈Sb₂₃Se₃₉", "nominal_atomic_percent": {"Ge": 38.0, "Sb": 23.0, "Se": 39.0}, "how_its_cells_were_made": "A learned potential (a NEP) cooled 6 melts of about 100 atoms (starting temperature 1200 K) at 0.7 K/ps, under 0.3 GPa, and another, PET-MAD, annealed them. VASP, in r²SCAN+rVV10 without spin, then relaxed each glass's atoms and volume at 0 K. The melts were cooled under a load, which was chosen to bring six trial glasses near their measured densities. So fast a quench leaves more disorder than a real glass has, and the composition may really crystallise or unmix.", "cell": "Number 1 of 6. One cell's values scatter about the glass's.", "atoms_in_the_cell": {"Ge": 37, "Sb": 22, "Se": 38}, "structure": {"method": "A learned potential's quench, last relaxed in r²SCAN+rVV10 by our DFT code.", "cubic_cell_side_angstrom": 14.034, "positions_angstrom": {"Ge": [[5.37, 5.91, 6.1], [12.7, 1.73, 12.86], [7.23, 11.76, 13.06], [6.47, 11.99, 10.09], [13.61, 6.67, 7.05], [1.05, 9.83, 9.47], [13.72, 7.01, 4.6], [9.91, 2.62, 10.37], [12.55, 0.92, 1.13], [8.61, 7.56, 4.92], [4.92, 8.81, 3.5], [0.55, 1.89, 2.04], [11.19, 2.39, 8.22], [0.41, 3.63, 3.69], [6.03, 6.47, 8.59], [13.83, 3.5, 6.12], [2.12, 6.84, 4.17], [3.32, 7.89, 11.18], [4.28, 13.04, 10.16], [5.84, 3.01, 3.54], [7.12, 3.39, 9.43], [2.74, 4.58, 3.58], [10.49, 9.34, 13.81], [11.72, 3.97, 13.27], [10.37, 1.81, 1.84], [7.38, 11.73, 7.88], [0.29, 1.25, 6.93], [4.17, 2.52, 0.57], [1.76, 2.92, 0.1], [3.41, 12.16, 12.26], [11.33, 4.06, 6.3], [7.49, 0.96, 8.54], [10.6, 8.03, 6.72], [8.63, 10.61, 0.78], [7.61, 9.92, 5.0], [8.91, 0.54, 5.04], [4.61, 4.62, 11.56]], "Sb": [[9.97, 11.1, 8.24], [13.08, 7.07, 11.27], [1.72, 5.62, 14.03], [6.75, 12.25, 3.75], [2.88, 9.66, 13.15], [12.81, 12.18, 12.18], [1.42, 12.15, 1.99], [8.04, 6.81, 1.11], [12.95, 6.24, 0.02], [1.15, 1.81, 11.77], [12.94, 9.22, 1.03], [1.24, 10.39, 4.22], [12.62, 9.32, 3.89], [1.87, 0.3, 3.78], [2.87, 12.61, 7.9], [6.13, 1.38, 12.9], [2.37, 8.56, 2.28], [12.65, 12.25, 1.14], [0.23, 9.6, 12.1], [9.73, 12.26, 2.58], [1.63, 5.74, 11.16], [5.76, 13.16, 6.28]], "Se": [[3.34, 9.15, 9.12], [6.28, 9.79, 7.01], [11.03, 4.66, 11.12], [9.93, 10.74, 5.67], [11.61, 5.88, 8.04], [9.56, 7.27, 13.07], [6.76, 1.57, 6.12], [13.75, 9.02, 7.61], [10.07, 2.51, 4.11], [9.85, 7.51, 2.82], [5.45, 6.92, 11.64], [0.59, 12.15, 9.09], [9.71, 3.66, 0.5], [2.59, 1.13, 7.57], [8.23, 5.3, 8.6], [7.03, 3.79, 11.88], [13.07, 1.07, 8.91], [4.49, 1.29, 10.84], [6.91, 5.99, 4.22], [10.88, 0.73, 11.69], [4.13, 3.79, 5.37], [9.79, 0.5, 7.42], [4.74, 4.29, 9.05], [5.14, 12.75, 13.92], [10.75, 10.59, 11.77], [7.96, 13.37, 11.37], [9.45, 8.63, 8.78], [13.71, 13.73, 5.25], [1.25, 5.0, 7.37], [6.59, 10.06, 11.51], [1.59, 13.55, 13.05], [12.85, 5.34, 3.11], [6.78, 9.12, 1.12], [3.66, 7.68, 5.79], [4.4, 11.19, 3.34], [4.55, 1.1, 2.49], [4.54, 4.65, 1.84], [8.77, 0.17, 1.16]]}}, "density": {"method": "The volume that VASP's r²SCAN+rVV10 gave after the learned potential's quench.", "known_error": "It was about 4% under the measured density in 32 chalcogenide glasses and films.", "g_per_cm3": 5.03}, "thermal_conductivity": {"method": "Calculated by the harmonic theory of Allen and Feldman, in r²SCAN+rVV10 without spin, by our plane-wave PAW DFT code. That relaxed the cell's atoms again at its volume, to 0.003 eV/Å, and found its force constants by perturbation theory, at 300 eV and Γ. They were interpolated to 4×4×4 wavevectors. The long-ranged forces of the Born charges are left out in this cell, where the filled and empty levels at that k-point, which may be a defect's, lie within 0.5 eV, and the levels there are smeared by 0.05 eV. A mode's diffusivity sums its couplings to the others by the heat flux, and we gave that sum's delta function a Gaussian's standard deviation of 0.41 meV, which is four spacings of the lower half of the modes. The modes have Bose–Einstein statistics, and the structure is frozen at every temperature. Anharmonicity, the long free paths of sound waves, any electrons' heat and a film's interfaces are left out.", "known_error": "It usually reads low, and it failed its check on changes. For about 35 chalcogenide glasses and films at room temperature, it gave a median of about 0.75 of the measured value, and 0.6 to 1.15 for eight in ten. Most bulk selenides read about 0.7, as did Ge₂Sb₂Te₅, the best-measured film, while one laboratory's films and two Te-rich glasses mostly read high. It followed the changes among bulk Ge–Ga–Se glasses, but among like tellurides it did worse than assuming none. Other temperatures are unchecked, and many such glasses soften or crystallise below 600 K.", "cautions": ["Some of these results are doubtful; see the notes after them."], "at_300_k_w_per_m_k": 0.163, "along_x_y_and_z_at_300_k_w_per_m_k": [0.154, 0.171, 0.165], "by_temperature_w_per_m_k": {"100 K": 0.15, "150 K": 0.158, "200 K": 0.161, "250 K": 0.162, "300 K": 0.163, "400 K": 0.164, "500 K": 0.164, "600 K": 0.165}, "notes_on_the_results": {"cautions": ["In this cell, some interpolated modes away from Γ are imaginary, and are left out."]}}, "run_times": ["r²SCAN+rVV10 relaxation, perturbation theory and Allen–Feldman sums in our DFT code (97 atoms): 914 s on 16 vCPUs (AMD EPYC)."]}